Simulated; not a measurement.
{"formula": "CsCdIn2Cl5", "space_group": "I4/mcm", "property": "orbital make-up of the electronic states", "method": {"name": "r²SCAN+rVV10, with Löwdin's projections of the states", "program": "our DFT code", "known_error": "In our tests on 61 crystals, our DFT code and VASP agreed within 0.05 eV on a centre and 1 point on a share nine times in ten, but another choice of orbitals often changes a share by 10 to 60% of itself, and typically moves a centre by 0.1 eV, or by 0.3 for an early metal's d and 0.7 for a metal's p."}, "notes": ["Our DFT code projects the states on free atoms' orbitals, made orthogonal by Löwdin's method, and our own script averages over energy, so counts and shares are approximate.", "A shell's centre is the mean energy of the middle 80% of its filled states, over all its element's atoms, and its marks are the means around their 10% and 90% points. Its count includes its share of the bonds, so a formally empty shell has one too.", "In our tests against measurement (in arXiv:1505.05245 and arXiv:2007.11150), r²SCAN put the d states of Zn and Cd 1.6 to 3.2 eV too high.", "Energies are from the valence-band top, and states are counted down to −17 eV. A shell may have gaps between its marks, so its centre is a mean and needn't be a level. Weight in a distant band can pull a mark far out, and the centre too.", "The shares of the highest filled and the lowest empty state are means over any states that are degenerate with them. Those within 0.3 eV can differ, since a flatter band nearby can outweigh that state.", "The empty d shell of Cs isn't projected on, so the other atoms' shares take in part of that weight.", "These states are calculated without spin–orbit coupling, which would split Cs 5p and In 5p.", "The remaining notes are on the crystal's structure and ground state.", "The gap of a halide in r²SCAN+rVV10 is typically 25 to 35% too narrow, by our tests."], "caution": "Some of these results are doubtful; see the notes after them.", "values": {"filled_shells": {"Cs 5p": {"electrons_per_atom": 6.0, "centre_eV": -7.42, "lower_mark_eV": -7.5, "upper_mark_eV": -6.9}, "Cd 4d": {"electrons_per_atom": 10.0, "centre_eV": -8.47, "lower_mark_eV": -8.5, "upper_mark_eV": -7.8}, "In 5s": {"electrons_per_atom": 1.9, "centre_eV": -2.27, "lower_mark_eV": -4.9, "upper_mark_eV": -0.3}, "In 5p": {"electrons_per_atom": 0.8, "centre_eV": null, "lower_mark_eV": null, "upper_mark_eV": -1.7}, "Cl 3p": {"electrons_per_atom": 5.6, "centre_eV": -2.86, "lower_mark_eV": -4.6, "upper_mark_eV": -1.6}}, "shares_within_0.3_eV_of_the_valence_band_top_percent": {"In 5s": 53, "Cl 3p": 42, "In 5p": 2, "the rest": 2}, "shares_within_0.3_eV_of_the_conduction_band_bottom_percent": {"In 5p": 37, "Cl 3p": 14, "the rest": 48}, "shares_of_the_highest_filled_state_percent": {"In 5s": 55, "Cl 3p": 42, "In 5p": 1, "the rest": 2}, "shares_of_the_lowest_empty_state_percent": {"In 5p": 36, "Cl 3p": 14, "the rest": 50}}, "structure": {"cell": {"a": 8.376, "c": 15.13}, "sites": [["Cs", "4a", 0, 0, 0.25], ["Cd", "4b", 0, 0.5, 0.25], ["In", "8h", 0.1623, 0.6623, 0], ["Cl", "4c", 0, 0, 0], ["Cl", "16l", 0.1625, 0.6625, 0.3528]], "relaxed_in": "r²SCAN+rVV10", "starting_structure": "a calculated one from the Alexandria database"}, "ground_state": {"method": "r²SCAN+rVV10", "program": "our DFT code", "energy_above_hull_meV_per_atom": 53, "magnetic_order": "none"}, "notes_on_the_results": {"notes": ["Part of In 5p lies far down, among the s bands, which pull its lower mark down to −15.3 eV, and can pull its centre too, which comes out at −5.39 eV, so neither is given as a value.", "The highest energy at which Cs 5p holds most of the states is −7.27 eV, and the next band begins 1.70 eV above that.", "The rest of the states lies in shells that aren't named, such as most elements' outer s, or in no orbital, as between the atoms. At the conduction-band bottom it is so large that the named shells are a poor description. Most metals' empty p shells aren't projected on, so their neighbours' counts and shares take in part of that weight."]}, "run_times": {"this_property": ["Our DFT code, r²SCAN+rVV10 single point with density of states (18 atoms, 4×4×4 k-mesh, 8×8×8 k-mesh for the density of states): 52 s on 16 vCPUs (Intel Xeon)."]}}